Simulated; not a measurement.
{"formula": "Li2SrSiO4", "space_group": "P3_121", "property": "lattice thermal conductivity", "of": {"temperature_K": 300}, "method": {"name": "the phonons' Boltzmann equation with three-phonon, four-phonon and isotope scattering, and wave-like tunnelling between branches, on forces from r²SCAN", "program": "The DFT code, phono3py 4.13 and FourPhonon 1.3, with our own scripts for the force constants", "known_error": "In our test of r²SCAN near 300 K on 44 crystals that are bonded in three dimensions, it lay typically 13% above single crystals' measured values and 50% above polycrystals', and one in ten was off by a factor of 2."}, "notes": ["The crystal is taken as perfectly ordered, and any mixing of its elements on one kind of site, as in a solid solution, would usually lower the conductivity, and greatly if their masses differ widely.", "The conductivity is a mean over directions, for the perfect lattice as it is at 0 K, whether or not that survives to this temperature.", "The force constants were fitted to the forces in 58 randomly displaced supercells, with Born charges found by perturbation theory with r²SCAN.", "The strongest bonds set the cubic forces' share, which says little of a loosely held atom.", "The carriers' medians are weighted by the heat that each mode carries, and that of the free path needn't be the product of the other two. These medians follow whichever modes still carry the heat, so more scattering can raise them.", "Branches are counted from the lowest at each wavevector.", "The phonons' mesh has 243 wavevectors, and a listed mode's share of the heat is that of all its equivalent wavevectors together. The modes nearest Γ also stand for the longer waves that the mesh misses, so their shares, and those of the lowest frequencies, depend on the mesh.", "Tunnelling between branches is in the conductivity, and is left out of the shares of the heat and of the medians.", "An element's sites are numbered in the order in which the structure lists them.", "Wavevectors q are in the reciprocal axes of the conventional cell.", "The remaining notes are on the crystal's structure and ground state.", "The gap in r²SCAN is typically 20 to 30% too narrow, by our tests."], "structure": {"cell": {"a": 5.014, "c": 12.435}, "sites": [["Li", "6c", 0.0724, 0.4093, 0.4208], ["Sr", "3a", 0.4178, 0, "1/3"], ["Si", "3b", 0.2778, 0, "5/6"], ["O", "6c", 0.0352, 0.4856, 0.0602], ["O", "6c", 0.0679, 0.7612, 0.4963]], "relaxed_in": "r²SCAN", "starting_structure": "a calculated one from the Materials Project"}, "values": {"conductivity_W_per_m_K": 3.9, "conductivity_by_axis_W_per_m_K": {"a": 3.9, "b": 3.9, "c": 3.9}, "isotopically_pure_conductivity_W_per_m_K": 3.9, "conductivity_in_100_nm_grains_W_per_m_K": 2.9, "conductivity_by_axis_within_one_100_nm_grain_W_per_m_K": {"a": 2.9, "b": 2.9, "c": 2.8}, "frequency_below_which_heat_is_carried_in_100_nm_grains_cm-1": {"50%": 79, "90%": 228}, "percent_of_heat_by_the_lowest_three_branches_in_100_nm_grains": 63, "lattice_thermal_diffusivity_mm2_per_s": 1.5, "isochoric_heat_capacity_MJ_per_m3_K": 2.57, "heat_carriers": {"median_free_path_nm": 30, "median_speed_km_per_s": 3.9, "median_lifetime_ps": 7.5, "percent_of_heat_capacity_that_carries_half_the_heat": 0.49}, "frequency_below_which_heat_is_carried_cm-1": {"50%": 65, "90%": 186}, "percent_of_heat_by_frequency_cm-1": {"0 to 50": 20, "50 to 100": 57, "100 to 150": 10, "150 to 200": 4, "200 to 250": 3, "250 to 300": 3, "over 300": 3}, "percent_of_heat_by_branch": {"1": 26, "2": 28, "3": 18, "4": 4, "5": 8, "6": 1, "7 to 72": 16}, "modes_that_carry_the_most_heat": [{"branch": 3, "at": "q = (1/9, 0, 0)", "equivalent_wavevectors": 6, "frequency_cm-1": 58, "speed_km_per_s": 6.5, "lifetime_ps": 12, "percent_of_heat": 9.5}, {"branch": 1, "at": "q = (1/9, 0, 0)", "equivalent_wavevectors": 6, "frequency_cm-1": 34, "speed_km_per_s": 4.0, "lifetime_ps": 21, "percent_of_heat": 6.3}, {"branch": 2, "at": "q = (1/9, 0, 0)", "equivalent_wavevectors": 6, "frequency_cm-1": 36, "speed_km_per_s": 4.1, "lifetime_ps": 20, "percent_of_heat": 6.2}, {"branch": 2, "at": "q = (0, 1/9, 1/3)", "equivalent_wavevectors": 6, "frequency_cm-1": 52, "speed_km_per_s": 3.9, "lifetime_ps": 16, "percent_of_heat": 4.5}, {"branch": 3, "at": "q = (0, 0, 1/3)", "equivalent_wavevectors": 2, "frequency_cm-1": 65, "speed_km_per_s": 6.0, "lifetime_ps": 13, "percent_of_heat": 3.7}, {"branch": 2, "at": "q = (1/9, 0, 1/3)", "equivalent_wavevectors": 6, "frequency_cm-1": 52, "speed_km_per_s": 3.9, "lifetime_ps": 13, "percent_of_heat": 3.6}, {"branch": 5, "at": "q = (1/9, 0, 1/3)", "equivalent_wavevectors": 6, "frequency_cm-1": 87, "speed_km_per_s": 5.6, "lifetime_ps": 5.9, "percent_of_heat": 3.2}, {"branch": 1, "at": "q = (0, 1/9, 1/3)", "equivalent_wavevectors": 6, "frequency_cm-1": 51, "speed_km_per_s": 3.9, "lifetime_ps": 12, "percent_of_heat": 3.2}], "heat_capacity_weighted_anharmonic_linewidth_percent_of_frequency": 1.9, "cubic_forces_at_classical_thermal_displacements_percent_of_harmonic": 16, "four_phonon_percent_of_heat_carrying_phonons_scattering": 4, "tunnelling_percent_of_conductivity": 11}, "ground_state": {"method": "r²SCAN", "program": "dft", "energy_above_hull_meV_per_atom": 0, "magnetic_order": "none"}, "notes_on_the_results": {"notes": ["The conductivity would be 4% higher without four-phonon scattering, and unchanged in the relaxation-time approximation.", "Our own correction for the longest sound waves, which phono3py's mesh samples poorly, gives 18% of the conductivity.", "The grains' walls are taken to scatter every phonon. The conductivity in grains includes 0.45 W/(m K) of tunnelling, which was calculated again with the walls' scattering added to the modes' widths. The values by axis within one grain include tunnelling.", "Tunnelling isn't calculated again for the mean values without four-phonon scattering and with one isotope of each element, but is held at 0.45 W/(m K).", "By the fitted force constants, the lowest optical mode at Γ is 96 cm⁻¹, moving the atoms mostly perpendicular to c, with 66% of its kinetic energy on Sr and 21% on O (11% on O1); and the lowest mode of the waves that double the cell, at A, is 55 cm⁻¹, moving the atoms mostly perpendicular to c, with 49% of its kinetic energy on Sr, 31% on O (16% on O1 and 15% on O2) and 13% on Si. A mode can be low because its atoms are heavy, so these shares needn't show which atom is held most loosely.", "A separate calculation of its harmonic spectrum, by frozen waves, found no imaginary mode at its own wavevectors."]}, "run_times": {"this_property": ["Drawing of randomly displaced supercells: 2 s on 4 vCPUs (AMD EPYC).", "r²SCAN single point, 50 runs: from 7 s (120 atoms, 2 k-points) to 20 s (120 atoms, 2×2×2 k-mesh) on 16 vCPUs (AMD EPYC), summing to 8.4 min.", "r²SCAN single point, 12 runs (72 atoms): from 14 s (3 k-points) to 21 s (4 k-points) on 4 vCPUs (AMD EPYC), summing to 3.7 min.", "r²SCAN DFPT permittivity and Born charges with their ground state (24 atoms, 50 k-points, further k-points of its own for the field's response): 14 s on 16 vCPUs (AMD EPYC).", "phono3py and FourPhonon, phonon Boltzmann transport with three-phonon scattering and randomly sampled four-phonon processes, after a fit of force constants to given forces (24 atoms, 243 three-phonon q-points): 6.3 min on 16 vCPUs (Intel Xeon).", "Together these used 4.2 vCPU-hours."]}}